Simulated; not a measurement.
{"formula": "CaMgAuAl", "space_group": "Cmc2_1", "property": "plasma frequency and Fermi velocity", "method": {"name": "r²SCAN", "program": "The DFT code and BoltzTraP2 26.3.1", "known_error": "In our tests on 28 metals, its plasma frequencies missed the measured ones by 13% in the median and were mostly too high, most of all in the magnets Fe and FeSn, at 1.7 and 2.6 times the measured."}, "notes": ["BoltzTraP2 interpolated the bands from 3770 irreducible k-points. The sums over the Fermi surface are at 300 K, without spin–orbit coupling. The plasma frequency is Drude's, unscreened. All electrons are taken to have one mean free path λ, which isn't calculated. Correlations that make electrons heavier are left out."], "values": {"plasma_frequency_eV": 4.52, "rms_fermi_velocity_1e5_m_per_s": 6.47, "resistivity_times_mean_free_path_1e-16_ohm_m2": 16.6, "lowest_plasma_frequency_eV": 3.7, "highest_plasma_frequency_eV": 5.11, "resistivity_times_mean_free_path_along_best_axis_1e-16_ohm_m2": 13.5, "resistivity_times_mean_free_path_along_worst_axis_1e-16_ohm_m2": 22.1}, "structure": {"cell": {"a": 4.398, "b": 10.447, "c": 7.601}, "sites": [["Ca", "4a", 0, 0.0632, 0], ["Mg", "4a", 0, 0.3539, 0.1845], ["Au", "4a", 0, 0.2208, 0.4891], ["Al", "4a", 0, 0.3424, 0.7961]], "relaxed_in": "r²SCAN", "starting_structure": "a calculated one from the Open Quantum Materials Database"}, "ground_state": {"method": "r²SCAN", "program": "dft", "energy_above_hull_meV_per_atom": 12, "magnetic_order": "none"}, "notes_on_the_results": {"notes": ["The plasma frequency is 5.11 eV along c, 4.65 along a and 3.70 along b, with a root mean square of 4.52. On their own k-mesh, these sums have 0.41 states per eV and atom at the Fermi level.", "The resistivity times λ is 13.5 × 10⁻¹⁶ Ω m² along c, 16.4 along a and 22.1 along b, with a harmonic mean of 16.6."]}, "run_times": {"this_property": ["r²SCAN single point with band energies (8 atoms, 300 k-points, bands at 90 k-points): 25 s on 4 vCPUs (AMD EPYC).", "r²SCAN single point with band energies, 9 runs (8 atoms, 300 k-points): from 17 s (bands at 228 k-points) to 44 s (bands at 1,885 k-points) on 16 vCPUs (AMD EPYC), summing to 4.0 min.", "BoltzTraP2, band interpolation and Boltzmann transport, 4 runs (8 atoms, 5 bands): from 5 s (90 irreducible k-points) to 15 s (1,400 irreducible k-points) on 4 vCPUs (Intel Xeon), summing to 35 s.", "BoltzTraP2, band interpolation and Boltzmann transport (8 atoms, 5 bands, 3,770 irreducible k-points): 65 s on 32 vCPUs (AMD EPYC).", "Together these used 1.7 vCPU-hours."]}}